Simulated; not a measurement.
{"formula": "Zr2AgGa2", "space_group": "P4/mbm", "property": "orbital make-up of the electronic states", "method": {"name": "r²SCAN, with Löwdin's projections of the states", "program": "our DFT code", "known_error": "In our tests on 61 crystals, our DFT code and VASP agreed within 0.05 eV on a centre and 1 point on a share nine times in ten, but another choice of orbitals often changes a share by 10 to 60% of itself, and typically moves a centre by 0.1 eV, or by 0.3 for an early metal's d and 0.7 for a metal's p."}, "notes": ["Our DFT code projects the states on free atoms' orbitals, made orthogonal by Löwdin's method, and our own script averages over energy, so counts and shares are approximate.", "A shell's centre is the mean energy of the middle 80% of its filled states, over all its element's atoms, and its marks are the means around their 10% and 90% points. Its count includes its share of the bonds, so a formally empty shell has one too.", "Energies are from the Fermi level, and states are counted down to −12 eV, or −17 for Zr 4d, Ga 4s and Ga 4p. A shell may have gaps between its marks, so its centre is a mean and needn't be a level. Weight in a distant band can pull a mark far out, and the centre too.", "Densities of states are of both spins, and are converged to about 5%, except beside narrow peaks and in dips. Those at the Fermi level are averaged over about 0.1 eV, so beside a steep edge they take in its tail.", "The rest of the states lies in shells that aren't named, such as most elements' outer s, or in no orbital, as between the atoms. Most metals' empty p shells aren't projected on, so their neighbours' counts and shares take in part of that weight."], "values": {"filled_shells": {"Zr 4d": {"electrons_per_atom": 3.1, "centre_eV": -1.88, "lower_mark_eV": -5.7, "upper_mark_eV": -0.4}, "Ag 4d": {"electrons_per_atom": 9.6, "centre_eV": -5.35, "lower_mark_eV": -6.1, "upper_mark_eV": -4.4}, "Ga 4s": {"electrons_per_atom": 1.1, "centre_eV": -6.98, "lower_mark_eV": -8.9, "upper_mark_eV": -3.0}, "Ga 4p": {"electrons_per_atom": 2.5, "centre_eV": -2.83, "lower_mark_eV": -6.5, "upper_mark_eV": -0.9}}, "states_at_the_fermi_level_per_eV_per_atom": 0.53, "mean_states_per_eV_per_atom_in_ranges_from_the_fermi_level": {"−1.5 to 0 eV": 0.59, "−0.3 to 0 eV": 0.54, "0 to 0.3 eV": 0.53, "0 to 1.5 eV": 0.56}, "shares_at_the_fermi_level_percent": {"Zr 4d": 65, "Ga 4p": 23, "Ag 4d": 5, "Ga 4s": 2, "the rest": 5}, "states_at_the_fermi_level_per_eV_per_atom_of_its_element": {"Zr 4d": 0.86, "Ag 4d": 0.13, "Ga 4s": 0.027, "Ga 4p": 0.31}}, "structure": {"cell": {"a": 6.697, "c": 4.15}, "sites": [["Zr", "4g", 0.1678, 0.6678, 0], ["Ag", "2b", 0, 0, 0.5], ["Ga", "4h", 0.3667, 0.8667, 0.5]], "relaxed_in": "r²SCAN", "starting_structure": "a calculated one from the Alexandria database"}, "ground_state": {"method": "r²SCAN", "program": "our DFT code", "energy_above_hull_meV_per_atom": 69, "magnetic_order": "none"}, "notes_on_the_results": {"notes": ["Within 1.5 eV of the Fermi level the density of states, per eV and atom and averaged over about 0.1 eV, is highest (0.84) at the lower end of that range. Within 1.5 eV of the Fermi level it is lowest (0.41) at +0.55 eV."]}, "run_times": {"this_property": ["Our DFT code, r²SCAN single point with density of states (10 atoms, 324 k-points, 1,600-point k-mesh for the density of states): 15 s on 16 vCPUs (AMD EPYC)."]}}